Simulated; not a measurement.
{"formula": "Y2Ti2O7", "space_group": "Fd-3m", "property": "the electronic and static permittivities, Born charges and optical vibrations at Γ", "method": {"name": "the dielectric response, starting from the crystal as relaxed in HSEsol", "program": "our DFT code", "run_in": "HSEsol", "as_run": ["Our DFT code calculated the response to a field and the vibrations at Γ by perturbation theory in HSEsol, for the relaxed crystal. The force constants come from a coarser k-mesh than usual, and are corrected by the change that r²SCAN shows between the two."], "by_quantity": ["birefringence: HSEsol, of the electrons alone, at long wavelengths; in size", "refractive index: HSEsol, of the electrons alone, at long wavelengths"], "in_general": "Perturbation theory gives the electronic permittivity and, except in most magnets, the Born charges. Where it can't take the ground state's functional, another stands in. Harmonic vibrations give the ions' part. Against measurements, r²SCAN's electronic permittivity was typically 5% off (HSE06's 2%), at worst 31% high or 66% low, and the top frequency 3%. Across 120 crystals, r²SCAN's static permittivity was typically 4% off below 20, and 21% above. Our DFT code gives the electrons' response and force constants. A repeat uses VASP. Our own scripts take slopes where runs give only forces or Berry phases, impose symmetry and sum rules, find the modes, and apply Gonze and Lee's formulas."}, "notes": ["Our DFT code calculated the response to a field and the vibrations at Γ by perturbation theory in HSEsol, for the relaxed crystal. The force constants come from a coarser k-mesh than usual, and are corrected by the change that r²SCAN shows between the two."], "values": {"electronic_permittivity": 4.88, "static_permittivity": 88.7, "refractive_index": 2.21, "birefringence": 0, "lowest_optical_vibration_at_Γ_in_cm⁻¹": 49, "highest_vibration_at_Γ_without_the_longitudinal_shift_in_cm⁻¹": 816, "highest_vibration_at_Γ_with_the_longitudinal_shift_in_cm⁻¹": 816}, "structure": {"origin_choice": 2, "cell": {"a": 9.993}, "sites": [["Y", "16c", 0, 0, 0], ["Ti", "16d", 0.5, 0.5, 0.5], ["O", "8a", 0.125, 0.125, 0.125], ["O", "48f", 0.4203, 0.125, 0.125]], "relaxed_in": "HSEsol", "starting_structure": "a measured one from the Crystallography Open Database"}, "notes_on_the_results": {"notes": ["Electronic permittivity ε∞, with the ions held: 4.88. Well below the gap and above the vibrations, the mean gives a refractive index of 2.210.", "Born charges in e, as means over directions: Y +3.88, Ti +6.23, O1 −2.62, O2 −2.93 (principal values −4.61, −2.37 and −1.82).", "Static permittivity, with the ions free and the cell held: 88.7. Of the 83.8 that the ions add to the mean, 45.3 comes from the vibration at 144 cm⁻¹ (kinetic energy 57% Y and 37% O), 21.8 from that at 93 cm⁻¹ (72% Ti and 27% Y) and 9.50 from that at 199 cm⁻¹ (59% O and 34% Y). The polar vibrations' mean frequency, weighted by what each adds and taken over inverse squares, is 130 cm⁻¹.", "Optical vibrations at Γ, without the longitudinal shift, run from 49 to 816 cm⁻¹, and number 63. The lowest one's kinetic energy is 94% Y, and the highest one's 100% O. With the field that a long polar wave brings, the polar vibrations reach 762 cm⁻¹ at most, so the highest frequency is still the 816 of one that isn't polar."]}, "run_times": {"this_calculation": ["Our DFT code, HSEsol DFPT Γ-point phonons with their ground state (22 atoms, 16 k-points): 7.3 min on 16 vCPUs (Intel Xeon).", "Our DFT code, r²SCAN DFPT Γ-point phonons with their ground state, 2 runs (22 atoms): 1.9 min (16 k-points) and 5.5 min (4×4×4 k-mesh) on 16 vCPUs (Intel Xeon).", "Our DFT code, HSEsol single point (22 atoms, 2×2×2 k-mesh): 18 s on 16 vCPUs (AMD EPYC).", "Our DFT code, HSEsol DFPT permittivity and Born charges with their ground state (22 atoms, 2×2×2 k-mesh, 4×4×4 k-mesh for the field's response in a reduced basis, 2×2×2 k-mesh for the exact exchange in that response): 5.6 min on 16 vCPUs (AMD EPYC).", "Together these used 5.5 vCPU-hours."]}}